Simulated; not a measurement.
{"series": "Loss of L from AlMe2ClL as a neutral molecule, in the gas", "what_changes": "the ligand L", "about": "These values are gathered from the members' own records, and the series may have further members that aren't given here. A pair of members is compared in the methods that have both. The methods disagree on it if two put it in opposite orders, each by more than any stated margin, and it's otherwise too close to tell if one is within that margin. Signs are counted likewise. A percentage is null where the mean size is within the margin. Agreement between methods doesn't show that they're right.", "quantities": [{"quantity": "the reaction's enthalpy at 298 K, in kJ/mol", "methods_and_checks": ["Single points, in Gaussian bases, on PBE0-D3(BJ) structures, with shared vibrational and spin–orbit terms. CCSD(T) is in a triple-zeta basis, with MP2's correction to quadruple zeta. A member may never have been made. The check that follows covers only the members that are marked as within it. On 25 measured binding enthalpies of neutral ligands (mostly CO on transition metals, and amines and ethers on group 13), ωB97M-V is off by a mean of 13 kJ/mol (12%), and misses the marks that were set beforehand."], "members": [{"member": "AlMe2Cl(C2H4) (L = C2H4, ethylene)", "note": "It's within the check. In the lowest form found, C2H4 is only loosely held, over 1.3 times the sum of the covalent radii from the centre.", "ωB97M-V": 38.2, "PBE0-D3(BJ)": 40.9, "r²SCAN-D4": 40.2, "ωB97M(2)": 35.3, "CCSD(T)": 34.0}, {"member": "AlMe2Cl(CO) (L = CO, carbonyl)", "note": "It's within the check.", "ωB97M-V": 28.3, "PBE0-D3(BJ)": 37.5, "r²SCAN-D4": 39.9, "ωB97M(2)": 29.9, "CCSD(T)": 28.8}, {"member": "AlMe2Cl(PH3) (L = PH3, phosphine)", "note": "It's within the check.", "ωB97M-V": 45.2, "PBE0-D3(BJ)": 55.7, "r²SCAN-D4": 52.4, "ωB97M(2)": 46.3, "CCSD(T)": 47.0}, {"member": "AlMe2Cl(PMe3) (L = PMe3, trimethylphosphine)", "note": "It's within the check.", "ωB97M-V": 100.7, "PBE0-D3(BJ)": 115.0, "r²SCAN-D4": 110.2, "ωB97M(2)": 101.3, "CCSD(T)": 101.8}, {"member": "AlMe2Cl(AsH3) (L = AsH3, arsine)", "note": "It's within the check.", "ωB97M-V": 34.9, "PBE0-D3(BJ)": 42.9, "r²SCAN-D4": 38.0, "ωB97M(2)": 36.1, "CCSD(T)": 35.8}, {"member": "AlMe2Cl(NH3) (L = NH3, ammine)", "note": "It's within the check.", "ωB97M-V": 112.1, "PBE0-D3(BJ)": 114.7, "r²SCAN-D4": 115.9, "ωB97M(2)": 112.5, "CCSD(T)": 113.5}, {"member": "AlMe2Cl(NH2Me) (L = NH2Me, methylamine)", "note": "It's within the check.", "ωB97M-V": 127.4, "PBE0-D3(BJ)": 128.6, "r²SCAN-D4": 130.1, "ωB97M(2)": 128.1, "CCSD(T)": 129.7}, {"member": "AlMe2Cl(NHMe2) (L = NHMe2, dimethylamine)", "note": "It's within the check.", "ωB97M-V": 134.4, "PBE0-D3(BJ)": 133.6, "r²SCAN-D4": 135.1, "ωB97M(2)": 135.3, "CCSD(T)": 137.6}, {"member": "AlMe2Cl(NMe3) (L = NMe3, trimethylamine)", "note": "It's within the check.", "ωB97M-V": 134.7, "PBE0-D3(BJ)": 131.4, "r²SCAN-D4": 132.3, "ωB97M(2)": 135.4, "CCSD(T)": 138.2}, {"member": "AlMe2Cl(py) (L = py, pyridine)", "note": "It's within the check.", "ωB97M-V": 124.8, "PBE0-D3(BJ)": 126.9, "r²SCAN-D4": 128.3, "ωB97M(2)": 126.2, "CCSD(T)": 127.6}, {"member": "AlMe2Cl(NCMe) (L = NCMe, acetonitrile)", "note": "It's within the check. ", "ωB97M-V": 80.5, "PBE0-D3(BJ)": 83.9, "r²SCAN-D4": 86.9, "ωB97M(2)": 80.9, "CCSD(T)": 81.8}, {"member": "AlMe2Cl(OH2) (L = OH2, aqua)", "note": "It's within the check.", "ωB97M-V": 81.1, "PBE0-D3(BJ)": 80.2, "r²SCAN-D4": 84.0, "ωB97M(2)": 79.3, "CCSD(T)": 80.0}, {"member": "AlMe2Cl(OMe2) (L = OMe2, dimethyl ether)", "note": "It's within the check.", "ωB97M-V": 101.2, "PBE0-D3(BJ)": 95.2, "r²SCAN-D4": 99.6, "ωB97M(2)": 100.6, "CCSD(T)": 103.5}, {"member": "AlMe2Cl(thf) (L = thf, tetrahydrofuran)", "note": "It's within the check.", "ωB97M-V": 116.2, "PBE0-D3(BJ)": 110.5, "r²SCAN-D4": 115.3, "ωB97M(2)": 115.1, "CCSD(T)": 117.7}, {"member": "AlMe2Cl(SMe2) (L = SMe2, dimethyl sulfide)", "note": "It's within the check.", "ωB97M-V": 87.2, "PBE0-D3(BJ)": 93.9, "r²SCAN-D4": 91.9, "ωB97M(2)": 86.7, "CCSD(T)": 87.2}], "agreement": {"margin": 4.0, "all methods": {"on_each_member's_sign": {"agree": 15, "disagree": 0}, "on_each_pair's_order": {"agree": 92, "disagree": 2, "too_close_to_tell": 11}}, "PBE0-D3(BJ) against ωB97M-V": {"on_each_member's_sign": {"agree": 15, "disagree": 0}, "on_each_pair's_order": {"agree": 94, "disagree": 2, "too_close_to_tell": 9}, "mean_difference": 2.93, "mean_absolute_difference_as_percent_of_the_mean_size": 5.7, "mean_absolute_difference_in_changes_between_members_as_percent_of_their_mean_size": 15.9}, "r²SCAN-D4 against ωB97M-V": {"on_each_member's_sign": {"agree": 15, "disagree": 0}, "on_each_pair's_order": {"agree": 95, "disagree": 0, "too_close_to_tell": 10}, "mean_difference": 3.55, "mean_absolute_difference_as_percent_of_the_mean_size": 4.7, "mean_absolute_difference_in_changes_between_members_as_percent_of_their_mean_size": 10.4}, "ωB97M(2) against ωB97M-V": {"on_each_member's_sign": {"agree": 15, "disagree": 0}, "on_each_pair's_order": {"agree": 99, "disagree": 0, "too_close_to_tell": 6}, "mean_difference": 0.14, "mean_absolute_difference_as_percent_of_the_mean_size": 1.2, "mean_absolute_difference_in_changes_between_members_as_percent_of_their_mean_size": 3.2}, "CCSD(T) against ωB97M-V": {"on_each_member's_sign": {"agree": 15, "disagree": 0}, "on_each_pair's_order": {"agree": 100, "disagree": 0, "too_close_to_tell": 5}, "mean_difference": 1.15, "mean_absolute_difference_as_percent_of_the_mean_size": 2.1, "mean_absolute_difference_in_changes_between_members_as_percent_of_their_mean_size": 4.7}}}, {"quantity": "the length of the bond that breaks, in Å", "methods_and_checks": ["Relaxed in PBE0-D3(BJ), in the DFT code. On 33 measured gas-phase bond lengths, PBE0-D3(BJ) is off by a mean of 0.009 Å (0.5%), and passes the marks that were set beforehand."], "members": [{"member": "AlMe2Cl(CO) (L = CO, carbonyl)", "PBE0-D3(BJ)": 2.231}, {"member": "AlMe2Cl(PH3) (L = PH3, phosphine)", "PBE0-D3(BJ)": 2.554}, {"member": "AlMe2Cl(PMe3) (L = PMe3, trimethylphosphine)", "PBE0-D3(BJ)": 2.462}, {"member": "AlMe2Cl(AsH3) (L = AsH3, arsine)", "PBE0-D3(BJ)": 2.681}, {"member": "AlMe2Cl(NH3) (L = NH3, ammine)", "PBE0-D3(BJ)": 2.049}, {"member": "AlMe2Cl(NH2Me) (L = NH2Me, methylamine)", "PBE0-D3(BJ)": 2.041}, {"member": "AlMe2Cl(NHMe2) (L = NHMe2, dimethylamine)", "PBE0-D3(BJ)": 2.044}, {"member": "AlMe2Cl(NMe3) (L = NMe3, trimethylamine)", "PBE0-D3(BJ)": 2.062}, {"member": "AlMe2Cl(py) (L = py, pyridine)", "PBE0-D3(BJ)": 2.036}, {"member": "AlMe2Cl(NCMe) (L = NCMe, acetonitrile)", "PBE0-D3(BJ)": 2.034}, {"member": "AlMe2Cl(OH2) (L = OH2, aqua)", "PBE0-D3(BJ)": 2.018}, {"member": "AlMe2Cl(OMe2) (L = OMe2, dimethyl ether)", "PBE0-D3(BJ)": 1.978}, {"member": "AlMe2Cl(thf) (L = thf, tetrahydrofuran)", "PBE0-D3(BJ)": 1.95}, {"member": "AlMe2Cl(SMe2) (L = SMe2, dimethyl sulfide)", "PBE0-D3(BJ)": 2.463}]}]}